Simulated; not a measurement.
{"formula": "K2MnS2", "space_group": "Ibam", "property": "band gap and magnetic moments under pressure", "method": {"name": "r²SCAN+rVV10, from cells of slightly less and more volume with the shape and atoms relaxed, at 0 K", "program": "dft", "known_error": "In our tests of r²SCAN on nine mostly stiff crystals without moments, the gap's dE/d ln V was on average 1.0 eV from the measured one and its dE/dP 7 meV per GPa, though a soft crystal's error per GPa can be many times that, and those tests say nothing of a magnet's slopes."}, "notes": ["The remaining notes are on the crystal's structure and ground state.", "Without a U, the gap in r²SCAN+rVV10 of a compound with moments on an open d shell can be several times too narrow.", "r²SCAN+rVV10 can choose the wrong magnetic order, or give one to a crystal that really has none."], "structure": {"cell": {"a": 6.86, "b": 12.575, "c": 6.055}, "sites": [["K", "8j", 0.1564, 0.3527, 0], ["Mn", "4a", 0, 0, 0.25], ["S", "8j", 0.195, 0.1035, 0]], "relaxed_in": "r²SCAN+rVV10", "starting_structure": "a measured one from the Crystallography Open Database"}, "values": {"gap_slope_with_pressure_meV_per_GPa": 131, "gap_slope_with_log_volume_eV": -3.98, "least_direct_gap_slope_with_log_volume_eV": -3.68, "log_moment_slope_with_log_volume": 0.16, "hydrostatic_bulk_modulus_GPa": 30.4}, "ground_state": {"method": "r²SCAN+rVV10", "program": "dft", "energy_above_hull_meV_per_atom": 0, "band_gap_eV": 2.84, "magnetic_order": "antiferromagnetic"}, "notes_on_the_results": {"notes": ["With 2% less and more volume (steps of 0.02 in ln V), and the shape and atoms relaxed, in the same magnetic order, the pressure changes by +0.64 and −0.58 GPa, which is a bulk modulus of 30.4 GPa. Each 1% of volume changes a by 0.37%, b by 0.32% and c by 0.31%.", "The r²SCAN+rVV10 gap changes by +80 meV when squeezed and by −79 meV when stretched, so dE/d ln V is −3.98 eV and dE/dP is 130.8 meV per GPa.", "The least direct gap changes by +74 meV when squeezed and by −73 meV when stretched, so its dE/d ln V is −3.68 eV and its dE/dP is 120.8 meV per GPa.", "The integral of the spin density's size, which is 0.93 μB per atom, changes by −0.32% when squeezed and by +0.31% when stretched, so d ln m/d ln V is 0.16."]}, "run_times": {"this_property": ["r²SCAN+rVV10 relaxation in a fixed cell, 6 runs (10 atoms, 147 k-points, spin-polarised): from 14 s to 27 s (both of those: 1 step) on 16 vCPUs, summing to 2.2 min.", "r²SCAN+rVV10 single point with band energies, 3 runs (10 atoms, 147 k-points, bands at 48 k-points, spin-polarised): 9 to 19 s each on 16 vCPUs (AMD EPYC), summing to 44 s.", "Together these used 47 vCPU-minutes."]}}